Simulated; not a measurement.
{"series": "Scattering at the faces of Rh (fcc), with one adsorbed Si in the cell", "what_changes": "the face", "about": "These values are gathered from the members' own records, and the series may have further members that aren't given here. A pair of members is compared in the methods that have both. The methods disagree on it if two put it in opposite orders, each by more than any stated margin, and it's otherwise too close to tell if one is within that margin. Signs are counted likewise. A percentage is null where the mean size is within the margin. Agreement between methods doesn't show that they're right.", "quantities": [{"quantity": "the defect's cross-section, in Å²", "methods_and_checks": ["Plane-wave PAW DFT in the DFT code gave the probabilities with which the face reflects each Bloch state at the Fermi level of a half-infinite crystal into each other one. Boltzmann's equation then gave what that costs a current along the face, with the crystal's own band velocities and one mean free path for all states. Nothing is fitted. Structures were relaxed in r²SCAN (with rVV10 under a sheet), in cells about 1 nm wide, but for steps and ordered layers. A learned potential first relaxed any defects and roughness, and annealed or melted any cover that was laid at random, which may have ordered. All methods share those structures. Faces and their endings were chosen by their geometry, and not by their energies. drift_lost is 0 for a face that keeps every electron's velocity along it, and 1 for a diffuse one, and it passes 1 where electrons are turned back. One minus it is the specularity that gives a thick film the same resistivity under Fuchs' boundary condition on this crystal's own Fermi surface. That isn't the one that the free-electron formula would fit, nor the share that keeps its wavevector. The added resistivity times the thickness is for one such face on a film that is much thicker than the mean free path, and doesn't depend on that path. Both are means over the current's directions in the face, unless one is named. A point defect's cross-section is the rise in drift_lost over the flat bare face's, times the area for each defect. The atoms are frozen. Left out are roughness on scales beyond the cell, any conduction by surface states or by a covering layer itself, collisions while an electron lingers at the face, and a thin film's own quantised bands. This method missed its lab check. The main method differed from 14 measured rises in resistivity of thin single-crystal films, of 6 elemental metals, by a factor of 1.8 on average (all too low), with a guessed roughness or cover and the other face diffuse. In the one magnet it was over fourfold too low. It differed from 12 measured effects of covering or roughening a face by a factor of 2.0 on average, and on differences between one metal's covers did hardly better than predicting none. Nearly all of those measurements are from one laboratory. No compound has a firm check. Earlier calculations of scattering at faces missed too. For adsorbates in eight small cells, a cutoff of 570 eV, a thicker slab and a denser self-consistent mesh each moved drift_lost by at most 1.5%, four times the summed k-points by at most 3% (but one bare face's by 7%), and a deeper and finer relaxation by at most 6%. Cells 1.5 times as wide moved it by at most 3% for four rough faces and by +13% for an oxidised one, and raised four lone adsorbates' cross-sections by 0 to 23%. A smearing of 0.2 eV can itself change a face's reflections. Quantum wave packets, in tight-binding models fitted to DFT, were run on wide unrelaxed films 4 to 10 nm thick, with a lifetime of 15 fs. Their rise over the bulk's resistivity was the following multiple of this model's for the same finite film: 1.07 to 1.4 for rough Cu(111) and Cu(100), 1.4 to 1.6 for rough Rh(111), 1.6 to 2.4 for rough Mo(100), 0.8 to 0.9 for flat Cu(111), 1.2 to 1.3 for flat Rh(111), and 1.6 to 1.9 for flat Mo(100). On flat Cu(100) they gave a rise of 2 to 4%, where this model gives under 0.5%."], "members": [{"member": "Rh(111)", "note": "It has one in each 100 Å².", "r²SCAN": 12.0, "PBEsol": 11.8, "LAK": 12.7}, {"member": "Rh(100)", "note": "It has one in each 116 Å².", "r²SCAN": 13.0, "PBEsol": 14.2, "LAK": 12.1}], "agreement": {"margin": 1.5, "all methods": {"on_each_member's_sign": {"agree": 2, "disagree": 0}, "on_each_pair's_order": {"agree": 0, "disagree": 0, "too_close_to_tell": 1}}, "PBEsol against r²SCAN": {"on_each_member's_sign": {"agree": 2, "disagree": 0}, "on_each_pair's_order": {"agree": 0, "disagree": 0, "too_close_to_tell": 1}, "mean_difference": 0.5, "mean_absolute_difference_as_percent_of_the_mean_size": 5.6, "mean_absolute_difference_in_changes_between_members_as_percent_of_their_mean_size": null}, "LAK against r²SCAN": {"on_each_member's_sign": {"agree": 2, "disagree": 0}, "on_each_pair's_order": {"agree": 0, "disagree": 0, "too_close_to_tell": 1}, "mean_difference": -0.1, "mean_absolute_difference_as_percent_of_the_mean_size": 6.4, "mean_absolute_difference_in_changes_between_members_as_percent_of_their_mean_size": null}}}, {"quantity": "the rise in resistivity times thickness for one defect on each nm², in µΩ cm nm", "methods_and_checks": ["Plane-wave PAW DFT in the DFT code gave the probabilities with which the face reflects each Bloch state at the Fermi level of a half-infinite crystal into each other one. Boltzmann's equation then gave what that costs a current along the face, with the crystal's own band velocities and one mean free path for all states. Nothing is fitted. Structures were relaxed in r²SCAN (with rVV10 under a sheet), in cells about 1 nm wide, but for steps and ordered layers. A learned potential first relaxed any defects and roughness, and annealed or melted any cover that was laid at random, which may have ordered. All methods share those structures. Faces and their endings were chosen by their geometry, and not by their energies. drift_lost is 0 for a face that keeps every electron's velocity along it, and 1 for a diffuse one, and it passes 1 where electrons are turned back. One minus it is the specularity that gives a thick film the same resistivity under Fuchs' boundary condition on this crystal's own Fermi surface. That isn't the one that the free-electron formula would fit, nor the share that keeps its wavevector. The added resistivity times the thickness is for one such face on a film that is much thicker than the mean free path, and doesn't depend on that path. Both are means over the current's directions in the face, unless one is named. A point defect's cross-section is the rise in drift_lost over the flat bare face's, times the area for each defect. The atoms are frozen. Left out are roughness on scales beyond the cell, any conduction by surface states or by a covering layer itself, collisions while an electron lingers at the face, and a thin film's own quantised bands. This method missed its lab check. The main method differed from 14 measured rises in resistivity of thin single-crystal films, of 6 elemental metals, by a factor of 1.8 on average (all too low), with a guessed roughness or cover and the other face diffuse. In the one magnet it was over fourfold too low. It differed from 12 measured effects of covering or roughening a face by a factor of 2.0 on average, and on differences between one metal's covers did hardly better than predicting none. Nearly all of those measurements are from one laboratory. No compound has a firm check. Earlier calculations of scattering at faces missed too. For adsorbates in eight small cells, a cutoff of 570 eV, a thicker slab and a denser self-consistent mesh each moved drift_lost by at most 1.5%, four times the summed k-points by at most 3% (but one bare face's by 7%), and a deeper and finer relaxation by at most 6%. Cells 1.5 times as wide moved it by at most 3% for four rough faces and by +13% for an oxidised one, and raised four lone adsorbates' cross-sections by 0 to 23%. A smearing of 0.2 eV can itself change a face's reflections. Quantum wave packets, in tight-binding models fitted to DFT, were run on wide unrelaxed films 4 to 10 nm thick, with a lifetime of 15 fs. Their rise over the bulk's resistivity was the following multiple of this model's for the same finite film: 1.07 to 1.4 for rough Cu(111) and Cu(100), 1.4 to 1.6 for rough Rh(111), 1.6 to 2.4 for rough Mo(100), 0.8 to 0.9 for flat Cu(111), 1.2 to 1.3 for flat Rh(111), and 1.6 to 1.9 for flat Mo(100). On flat Cu(100) they gave a rise of 2 to 4%, where this model gives under 0.5%."], "members": [{"member": "Rh(111)", "note": "It has one in each 100 Å².", "r²SCAN": 0.62, "PBEsol": 0.61, "LAK": 0.66}, {"member": "Rh(100)", "note": "It has one in each 116 Å².", "r²SCAN": 0.87, "PBEsol": 0.95, "LAK": 0.8}], "agreement": {"margin": 0.2, "all methods": {"on_each_member's_sign": {"agree": 2, "disagree": 0}, "on_each_pair's_order": {"agree": 0, "disagree": 0, "too_close_to_tell": 1}}, "PBEsol against r²SCAN": {"on_each_member's_sign": {"agree": 2, "disagree": 0}, "on_each_pair's_order": {"agree": 1, "disagree": 0}, "mean_difference": 0.035, "mean_absolute_difference_as_percent_of_the_mean_size": 6.0, "mean_absolute_difference_in_changes_between_members_as_percent_of_their_mean_size": 36.0}, "LAK against r²SCAN": {"on_each_member's_sign": {"agree": 2, "disagree": 0}, "on_each_pair's_order": {"agree": 0, "disagree": 0, "too_close_to_tell": 1}, "mean_difference": -0.015, "mean_absolute_difference_as_percent_of_the_mean_size": 7.4, "mean_absolute_difference_in_changes_between_members_as_percent_of_their_mean_size": 44.0}}}]}